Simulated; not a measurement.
{"material": "amorphous Hf₀.₉Er₀.₁O₁.₉₅ on GaN", "family": "amorphous insulators on GaN and silicon carbide", "design": {"channel": "GaN", "host": "Hf", "guest": "Er", "share": 0.1, "nitrogen": 0}, "what": "one periodic stack of amorphous Hf₀.₉Er₀.₁O₁.₉₅ and GaN(0001), with two interfaces", "formula": "Er4Ga120Hf32H18N120O79", "method": "Quenched from the melt with the learned potential PET-MAD, and partly relaxed in r²SCAN (our DFT code) with the channel's inner planes held. The barriers use this stack's line-up, HSE06 edges for the channel, and dielectric-dependent PBE0 edges for the vibrating glass. The channel is two mirrored halves, whose backs are capped with hydrogen and face each other across a gap.", "check_against_measurements": {"summary": "Barriers for holes were compared with 18 photoemission values from three groups, mostly of simple oxides on GaN. A change of insulator within one group's values was 0.63 eV off, against 1.03 eV for predicting no change, but among the metal oxides alone it was hardly better than predicting no change. Barriers for electrons failed the same check (1.6 eV off, no better than no change), and oxynitrides, the interface's own dipole and the other properties are unchecked.", "properties": {"barrier for holes": {"bar": "missed, with an error in a change of 0.63 eV, where 0.5 was allowed and predicting no change gives 1.03", "least_change_taken_as_resolved": "0.65 eV"}}, "failed": {"barrier for electrons": "an error in a change of 1.63 eV, against a bar of 0.50 and 1.60 for predicting no change"}}, "known_limit": "Against 12 measured cases on GaN and SiC, ten of this method's conduction edges were within about 0.8 eV, as often high as low. MgO's was about 3 eV too low, and that of an oxide of Al and Ti 1.5 eV too high. So a change in the barrier for electrons between insulators was no better than predicting none. Where our DFT code holds a lanthanide's 4f shell in the core, it uses pslibrary's PAW files with an added f projector. That projector was set by agreement with VASP, so a repeat in VASP isn't wholly independent.", "caveats": ["The learned potential treated Er as Y. DFT has Er with its 4f shell in the core, so the edges leave out any 4f levels.", "By our own rule, a cell is partly crystallised if its cations' strongest Bragg peak is over half a perfect crystal's. Glassy ones have 0.15 to 0.4 of it, and some lie between.", "The hybrid's gaps of these glasses can miss those of real films by about 2 eV either way. Silica's is 9.9 eV against a measured 8.9 (Afanas'ev and Stesmans, 2000), and MgO's barriers on GaN are 2.3 eV for holes and 0.1 for electrons, against a measured 1.2 and 2.8 (Supardan and colleagues, 2019)."], "against_photoemission": "This very pair wasn't compared. In the check's HfO₂ on GaN, the barrier for holes is 0.31 eV above the median of 2 series of measurements (whose values span 1.3 eV). This design may miss by another amount.", "quench_ps": 13.8, "partly_crystallised": false, "strongest_bragg_peak_of_the_cations": 0.301, "barriers_ev": {"electrons": 1.852, "holes": 1.076}, "r2scan_gap_at_one_k_point_ev": 2.328, "largest_force_left_ev_angstrom": 0.498, "structure_from_learned_potential": {"lattice_angstrom": [[9.567, 5.524, 0.0], [-9.567, 5.524, 0.0], [0.0, 0.0, 44.654]], "sites_fractional": [["Ga", 0.994, 0.4911, 0.6275], ["Ga", 0.1591, 0.8247, 0.6279], ["Ga", 0.993, 0.9888, 0.6249], ["Ga", 0.1655, 0.325, 0.629], ["Ga", 0.3283, 0.6601, 0.6286], ["Ga", 0.3298, 0.1611, 0.6289], ["Ga", 0.4934, 0.4931, 0.6276], ["Ga", 0.6595, 0.8248, 0.6295], ["Ga", 0.493, 0.9883, 0.6272], ["Ga", 0.6617, 0.3221, 0.6289], ["Ga", 0.8243, 0.6588, 0.628], ["Ga", 0.8289, 0.159, 0.6268], ["N", 0.1608, 0.6588, 0.6141], ["N", 0.3264, 0.993, 0.6146], ["N", 0.1633, 0.1581, 0.6135], ["N", 0.3273, 0.4939, 0.6141], ["N", 0.4945, 0.8237, 0.6134], ["N", 0.4979, 0.3272, 0.6144], ["N", 0.6597, 0.66, 0.6137], ["N", 0.825, 0.9911, 0.6136], ["N", 0.661, 0.157, 0.6135], ["N", 0.8271, 0.4918, 0.6148], ["N", 0.9934, 0.8216, 0.6126], ["N", 0.9988, 0.3271, 0.6142], ["Ga", 0.1663, 0.6659, 0.5702], ["Ga", 0.3323, 0.9994, 0.5704], ["Ga", 0.167, 0.1662, 0.57], ["Ga", 0.3325, 0.4995, 0.5703], ["Ga", 0.4997, 0.8319, 0.5701], ["Ga", 0.5, 0.3326, 0.5704], ["Ga", 0.6658, 0.6663, 0.5702], ["Ga", 0.8314, 0.9985, 0.5699], ["Ga", 0.6659, 0.1656, 0.5699], ["Ga", 0.8324, 0.4991, 0.5704], ["Ga", 0.9994, 0.8314, 0.5695], ["Ga", 0.0006, 0.3327, 0.5702], ["N", 0.0, 0.5, 0.5558], ["N", 0.1667, 0.8333, 0.5558], ["N", 0.0, 0.0, 0.5558], ["N", 0.1667, 0.3333, 0.5558], ["N", 0.3333, 0.6667, 0.5558], ["N", 0.3333, 0.1667, 0.5558], ["N", 0.5, 0.5, 0.5558], ["N", 0.6667, 0.8333, 0.5558], ["N", 0.5, 0.0, 0.5558], ["N", 0.6667, 0.3333, 0.5558], ["N", 0.8333, 0.6667, 0.5558], ["N", 0.8333, 0.1667, 0.5558], ["Ga", 0.0, 0.5, 0.512], ["Ga", 0.1667, 0.8333, 0.512], ["Ga", 0.0, 0.0, 0.512], ["Ga", 0.1667, 0.3333, 0.512], ["Ga", 0.3333, 0.6667, 0.512], ["Ga", 0.3333, 0.1667, 0.512], ["Ga", 0.5, 0.5, 0.512], ["Ga", 0.6667, 0.8333, 0.512], ["Ga", 0.5, 0.0, 0.512], ["Ga", 0.6667, 0.3333, 0.512], ["Ga", 0.8333, 0.6667, 0.512], ["Ga", 0.8333, 0.1667, 0.512], ["N", 0.1667, 0.6667, 0.4977], ["N", 0.3333, 1.0, 0.4977], ["N", 0.1667, 0.1667, 0.4977], ["N", 0.3333, 0.5, 0.4977], ["N", 0.5, 0.8333, 0.4977], ["N", 0.5, 0.3333, 0.4977], ["N", 0.6667, 0.6667, 0.4977], ["N", 0.8333, 1.0, 0.4977], ["N", 0.6667, 0.1667, 0.4977], ["N", 0.8333, 0.5, 0.4977], ["N", 0.0, 0.8333, 0.4977], ["N", 1.0, 0.3333, 0.4977], ["Ga", 0.1667, 0.6667, 0.4538], ["Ga", 0.3333, 1.0, 0.4538], ["Ga", 0.1667, 0.1667, 0.4538], ["Ga", 0.3333, 0.5, 0.4538], ["Ga", 0.5, 0.8333, 0.4538], ["Ga", 0.5, 0.3333, 0.4538], ["Ga", 0.6667, 0.6667, 0.4538], ["Ga", 0.8333, 1.0, 0.4538], ["Ga", 0.6667, 0.1667, 0.4538], ["Ga", 0.8333, 0.5, 0.4538], ["Ga", 0.0, 0.8333, 0.4538], ["Ga", 1.0, 0.3333, 0.4538], ["N", 0.0, 0.5, 0.4395], ["N", 0.1667, 0.8333, 0.4395], ["N", 0.0, 0.0, 0.4395], ["N", 0.1667, 0.3333, 0.4395], ["N", 0.3333, 0.6667, 0.4395], ["N", 0.3333, 0.1667, 0.4395], ["N", 0.5, 0.5, 0.4395], ["N", 0.6667, 0.8333, 0.4395], ["N", 0.5, 0.0, 0.4395], ["N", 0.6667, 0.3333, 0.4395], ["N", 0.8333, 0.6667, 0.4395], ["N", 0.8333, 0.1667, 0.4395], ["Ga", 0.0, 0.5, 0.3957], ["Ga", 0.1667, 0.8333, 0.3957], ["Ga", 0.0, 0.0, 0.3957], ["Ga", 0.1667, 0.3333, 0.3957], ["Ga", 0.3333, 0.6667, 0.3957], ["Ga", 0.3333, 0.1667, 0.3957], ["Ga", 0.5, 0.5, 0.3957], ["Ga", 0.6667, 0.8333, 0.3957], ["Ga", 0.5, 0.0, 0.3957], ["Ga", 0.6667, 0.3333, 0.3957], ["Ga", 0.8333, 0.6667, 0.3957], ["Ga", 0.8333, 0.1667, 0.3957], ["N", 0.1667, 0.6667, 0.3813], ["N", 0.3333, 1.0, 0.3813], ["N", 0.1667, 0.1667, 0.3813], ["N", 0.3333, 0.5, 0.3813], ["N", 0.5, 0.8333, 0.3813], ["N", 0.5, 0.3333, 0.3813], ["N", 0.6667, 0.6667, 0.3813], ["N", 0.8333, 1.0, 0.3813], ["N", 0.6667, 0.1667, 0.3813], ["N", 0.8333, 0.5, 0.3813], ["N", 0.0, 0.8333, 0.3813], ["N", 1.0, 0.3333, 0.3813], ["H", 0.3333, 1.0, 0.3585], ["H", 0.1667, 0.1667, 0.3585], ["H", 0.3333, 0.5, 0.3585], ["H", 0.5, 0.8333, 0.3585], ["H", 0.6667, 0.6667, 0.3585], ["H", 0.6667, 0.1667, 0.3585], ["H", 0.8333, 0.5, 0.3585], ["H", 0.0, 0.8333, 0.3585], ["H", 1.0, 0.3333, 0.3585], ["Ga", 0.0069, 0.5122, 0.9996], ["Ga", 0.1737, 0.8489, 0.0002], ["Ga", 0.0043, 0.0112, 0.9997], ["Ga", 0.1714, 0.3425, 0.9992], ["Ga", 0.3362, 0.6792, 0.0], ["Ga", 0.3396, 0.1805, 0.9992], ["Ga", 0.5032, 0.5151, 0.0002], ["Ga", 0.6732, 0.8455, 0.0011], ["Ga", 0.5084, 0.0162, 0.9983], ["Ga", 0.6751, 0.3478, 0.001], ["Ga", 0.8412, 0.6803, 0.002], ["Ga", 0.8407, 0.1786, 0.0018], ["N", 0.1723, 0.6807, 0.0146], ["N", 0.3414, 0.0144, 0.0137], ["N", 0.1716, 0.1757, 0.014], ["N", 0.3342, 0.5105, 0.0143], ["N", 0.5039, 0.8464, 0.0138], ["N", 0.506, 0.347, 0.0134], ["N", 0.6712, 0.6763, 0.0149], ["N", 0.8394, 0.0107, 0.015], ["N", 0.6733, 0.179, 0.0147], ["N", 0.8412, 0.5125, 0.015], ["N", 0.0077, 0.8475, 0.0147], ["N", 0.0079, 0.3457, 0.0144], ["Ga", 0.1675, 0.6684, 0.058], ["Ga", 0.3348, 0.0019, 0.0577], ["Ga", 0.1674, 0.1676, 0.0578], ["Ga", 0.333, 0.5011, 0.058], ["Ga", 0.5002, 0.8352, 0.0577], ["Ga", 0.5006, 0.3349, 0.0577], ["Ga", 0.6669, 0.6674, 0.0584], ["Ga", 0.8344, 0.0011, 0.0585], ["Ga", 0.667, 0.1676, 0.0582], ["Ga", 0.8348, 0.5014, 0.0584], ["Ga", 0.0016, 0.8355, 0.0583], ["Ga", 0.0018, 0.3354, 0.0581], ["N", 0.0, 0.5, 0.0725], ["N", 0.1667, 0.8333, 0.0725], ["N", 0.0, 0.0, 0.0725], ["N", 0.1667, 0.3333, 0.0725], ["N", 0.3333, 0.6667, 0.0725], ["N", 0.3333, 0.1667, 0.0725], ["N", 0.5, 0.5, 0.0725], ["N", 0.6667, 0.8333, 0.0725], ["N", 0.5, 0.0, 0.0725], ["N", 0.6667, 0.3333, 0.0725], ["N", 0.8333, 0.6667, 0.0725], ["N", 0.8333, 0.1667, 0.0725], ["Ga", 0.0, 0.5, 0.1163], ["Ga", 0.1667, 0.8333, 0.1163], ["Ga", 0.0, 0.0, 0.1163], ["Ga", 0.1667, 0.3333, 0.1163], ["Ga", 0.3333, 0.6667, 0.1163], ["Ga", 0.3333, 0.1667, 0.1163], ["Ga", 0.5, 0.5, 0.1163], ["Ga", 0.6667, 0.8333, 0.1163], ["Ga", 0.5, 0.0, 0.1163], ["Ga", 0.6667, 0.3333, 0.1163], ["Ga", 0.8333, 0.6667, 0.1163], ["Ga", 0.8333, 0.1667, 0.1163], ["N", 0.1667, 0.6667, 0.1307], ["N", 0.3333, 1.0, 0.1307], ["N", 0.1667, 0.1667, 0.1307], ["N", 0.3333, 0.5, 0.1307], ["N", 0.5, 0.8333, 0.1307], ["N", 0.5, 0.3333, 0.1307], ["N", 0.6667, 0.6667, 0.1307], ["N", 0.8333, 1.0, 0.1307], ["N", 0.6667, 0.1667, 0.1307], ["N", 0.8333, 0.5, 0.1307], ["N", 0.0, 0.8333, 0.1307], ["N", 1.0, 0.3333, 0.1307], ["Ga", 0.1667, 0.6667, 0.1745], ["Ga", 0.3333, 1.0, 0.1745], ["Ga", 0.1667, 0.1667, 0.1745], ["Ga", 0.3333, 0.5, 0.1745], ["Ga", 0.5, 0.8333, 0.1745], ["Ga", 0.5, 0.3333, 0.1745], ["Ga", 0.6667, 0.6667, 0.1745], ["Ga", 0.8333, 1.0, 0.1745], ["Ga", 0.6667, 0.1667, 0.1745], ["Ga", 0.8333, 0.5, 0.1745], ["Ga", 0.0, 0.8333, 0.1745], ["Ga", 1.0, 0.3333, 0.1745], ["N", 0.0, 0.5, 0.1888], ["N", 0.1667, 0.8333, 0.1888], ["N", 0.0, 0.0, 0.1888], ["N", 0.1667, 0.3333, 0.1888], ["N", 0.3333, 0.6667, 0.1888], ["N", 0.3333, 0.1667, 0.1888], ["N", 0.5, 0.5, 0.1888], ["N", 0.6667, 0.8333, 0.1888], ["N", 0.5, 0.0, 0.1888], ["N", 0.6667, 0.3333, 0.1888], ["N", 0.8333, 0.6667, 0.1888], ["N", 0.8333, 0.1667, 0.1888], ["Ga", 0.0, 0.5, 0.2326], ["Ga", 0.1667, 0.8333, 0.2326], ["Ga", 0.0, 0.0, 0.2326], ["Ga", 0.1667, 0.3333, 0.2326], ["Ga", 0.3333, 0.6667, 0.2326], ["Ga", 0.3333, 0.1667, 0.2326], ["Ga", 0.5, 0.5, 0.2326], ["Ga", 0.6667, 0.8333, 0.2326], ["Ga", 0.5, 0.0, 0.2326], ["Ga", 0.6667, 0.3333, 0.2326], ["Ga", 0.8333, 0.6667, 0.2326], ["Ga", 0.8333, 0.1667, 0.2326], ["N", 0.1667, 0.6667, 0.247], ["N", 0.3333, 1.0, 0.247], ["N", 0.1667, 0.1667, 0.247], ["N", 0.3333, 0.5, 0.247], ["N", 0.5, 0.8333, 0.247], ["N", 0.5, 0.3333, 0.247], ["N", 0.6667, 0.6667, 0.247], ["N", 0.8333, 1.0, 0.247], ["N", 0.6667, 0.1667, 0.247], ["N", 0.8333, 0.5, 0.247], ["N", 0.0, 0.8333, 0.247], ["N", 1.0, 0.3333, 0.247], ["H", 0.3333, 1.0, 0.2698], ["H", 0.1667, 0.1667, 0.2698], ["H", 0.3333, 0.5, 0.2698], ["H", 0.5, 0.8333, 0.2698], ["H", 0.6667, 0.6667, 0.2698], ["H", 0.6667, 0.1667, 0.2698], ["H", 0.8333, 0.5, 0.2698], ["H", 0.0, 0.8333, 0.2698], ["H", 1.0, 0.3333, 0.2698], ["O", 0.9731, 0.6754, 0.9118], ["O", 0.8018, 0.7316, 0.7254], ["Hf", 0.973, 0.8121, 0.6938], ["O", 0.7189, 0.8585, 0.8412], ["O", 0.3437, 0.8741, 0.9114], ["Hf", 0.6296, 0.6336, 0.6975], ["O", 0.0578, 0.9794, 0.7203], ["O", 0.0123, 0.1385, 0.7819], ["O", 0.1637, 0.304, 0.9019], ["O", 0.3403, 0.7028, 0.9573], ["Hf", 0.4822, 0.8163, 0.6991], ["O", 0.7621, 0.4896, 0.7678], ["Hf", 0.3717, 0.399, 0.8153], ["O", 0.8962, 0.208, 0.7267], ["O", 0.3479, 0.2019, 0.9572], ["O", 0.5101, 0.6801, 0.7211], ["O", 0.1729, 0.3219, 0.9576], ["O", 0.31, 0.6657, 0.6702], ["Hf", 0.5635, 0.3323, 0.8795], ["O", 0.9729, 0.8915, 0.7798], ["O", 0.7003, 0.9503, 0.7858], ["O", 0.149, 0.9683, 0.9072], ["O", 0.5884, 0.9943, 0.7232], ["O", 0.1992, 0.3915, 0.8357], ["O", 0.779, 0.3985, 0.9031], ["Hf", 0.883, 0.9793, 0.8087], ["O", 0.2501, 0.9899, 0.794], ["Hf", 0.3462, 0.3187, 0.6976], ["O", 0.479, 0.5361, 0.9594], ["O", 0.9314, 0.0104, 0.9015], ["Hf", 0.2289, 0.4859, 0.8761], ["O", 0.2618, 0.3355, 0.7773], ["Hf", 0.5717, 0.3307, 0.7532], ["O", 0.1189, 0.4754, 0.7881], ["O", 0.3541, 0.1763, 0.6709], ["O", 0.802, 0.6618, 0.6692], ["O", 0.9827, 0.4757, 0.6708], ["O", 0.3494, 0.2164, 0.8985], ["Hf", 0.7685, 0.0143, 0.8752], ["O", 0.4774, 0.4833, 0.6691], ["O", 0.6274, 0.7959, 0.6707], ["O", 0.5252, 0.0691, 0.9579], ["Hf", 0.4257, 0.8812, 0.8703], ["O", 0.1166, 0.4975, 0.7291], ["Er", 0.1751, 0.0928, 0.7609], ["Hf", 0.0727, 0.8276, 0.8156], ["O", 0.5634, 0.1512, 0.778], ["O", 0.7115, 0.377, 0.9597], ["O", 0.0343, 0.5438, 0.9595], ["O", 0.8323, 0.1753, 0.9062], ["Hf", 0.9887, 0.3377, 0.8227], ["O", 0.1603, 0.6058, 0.8957], ["O", 0.5877, 0.8345, 0.8973], ["Hf", 0.9537, 0.8625, 0.9261], ["Hf", 0.1996, 0.0816, 0.8671], ["Hf", 0.7099, 0.1149, 0.7594], ["O", 0.9939, 0.0191, 0.9574], ["O", 0.4738, 0.9589, 0.6677], ["Hf", 0.143, 0.6417, 0.6947], ["O", 0.5669, 0.448, 0.9161], ["O", 0.1797, 0.2971, 0.6694], ["O", 0.6878, 0.2667, 0.7275], ["Er", 0.0013, 0.1256, 0.6949], ["O", 0.3963, 0.5512, 0.9059], ["O", 0.0072, 0.6785, 0.7218], ["O", 0.6673, 0.8467, 0.9606], ["O", 0.5231, 0.3625, 0.7944], ["O", 0.7416, 0.5363, 0.8611], ["O", 0.0153, 0.403, 0.8663], ["O", 0.5952, 0.2686, 0.8394], ["O", 0.4655, 0.4315, 0.8591], ["Hf", 0.9937, 0.1791, 0.9316], ["O", 0.384, 0.186, 0.7314], ["Hf", 0.3499, 0.366, 0.9299], ["O", 0.8965, 0.1325, 0.8384], ["O", 0.6127, 0.041, 0.866], ["Hf", 0.7663, 0.5479, 0.9301], ["Hf", 0.2074, 0.6526, 0.7623], ["O", 0.1893, 0.8739, 0.9582], ["Hf", 0.9553, 0.5475, 0.8725], ["O", 0.7592, 0.7198, 0.9095], ["Er", 0.6045, 0.6522, 0.8691], ["Hf", 0.8975, 0.6922, 0.7603], ["Hf", 0.3512, 0.052, 0.9291], ["Hf", 0.1654, 0.6998, 0.9345], ["O", 0.3989, 0.6949, 0.8535], ["O", 0.6699, 0.2868, 0.6699], ["O", 0.1755, 0.2596, 0.7253], ["Hf", 0.0763, 0.321, 0.7578], ["O", 0.5388, 0.1653, 0.9066], ["O", 0.9713, 0.9572, 0.6652], ["O", 0.0309, 0.9659, 0.8389], ["O", 0.4481, 0.9217, 0.8223], ["O", 0.8558, 0.6787, 0.8083], ["O", 0.8538, 0.1964, 0.9605], ["Er", 0.4934, 0.1169, 0.6979], ["Hf", 0.7073, 0.2208, 0.9334], ["O", 0.391, 0.7209, 0.7783], ["O", 0.8471, 0.1694, 0.6685], ["Hf", 0.5236, 0.7888, 0.8106], ["O", 0.0775, 0.7142, 0.8485], ["O", 0.0831, 0.717, 0.7789], ["Hf", 0.7251, 0.4711, 0.8169], ["O", 0.3106, 0.1976, 0.8317], ["O", 0.298, 0.7738, 0.7228], ["O", 0.8737, 0.2632, 0.7824], ["O", 0.5418, 0.4442, 0.7209], ["O", 0.1224, 0.7909, 0.6693], ["Hf", 0.5123, 0.7207, 0.9363], ["O", 0.5269, 0.6078, 0.8146], ["Hf", 0.8355, 0.3088, 0.6941], ["O", 0.8589, 0.7044, 0.9611], ["O", 0.8827, 0.4437, 0.8279], ["O", 0.3159, 0.9948, 0.8577], ["Hf", 0.4338, 0.0987, 0.8168]]}, "structure_after_r2scan": {"lattice_angstrom": [[9.567, 5.524, 0.0], [-9.567, 5.524, 0.0], [0.0, 0.0, 44.654]], "sites_fractional": [["Ga", 0.9951, 0.4908, 0.6283], ["Ga", 0.1591, 0.824, 0.6287], ["Ga", 0.994, 0.9884, 0.6259], ["Ga", 0.1664, 0.3236, 0.6294], ["Ga", 0.3291, 0.66, 0.6291], ["Ga", 0.3311, 0.1605, 0.6295], ["Ga", 0.4947, 0.4928, 0.6285], ["Ga", 0.6601, 0.8238, 0.6299], ["Ga", 0.4938, 0.9881, 0.6278], ["Ga", 0.6628, 0.3215, 0.6294], ["Ga", 0.8253, 0.659, 0.6288], ["Ga", 0.8301, 0.1585, 0.6275], ["N", 0.1614, 0.6585, 0.6145], ["N", 0.3269, 0.9921, 0.6149], ["N", 0.1643, 0.1571, 0.6138], ["N", 0.3285, 0.4935, 0.6146], ["N", 0.4953, 0.8235, 0.6137], ["N", 0.4989, 0.3269, 0.6148], ["N", 0.6606, 0.6593, 0.614], ["N", 0.8263, 0.9908, 0.614], ["N", 0.6623, 0.1566, 0.6138], ["N", 0.8282, 0.4917, 0.6153], ["N", 0.9939, 0.8214, 0.6131], ["N", 0.9998, 0.3269, 0.6145], ["Ga", 0.1663, 0.6658, 0.5706], ["Ga", 0.3323, 0.9993, 0.5707], ["Ga", 0.167, 0.1659, 0.5703], ["Ga", 0.3327, 0.4995, 0.5707], ["Ga", 0.4998, 0.8319, 0.5704], ["Ga", 0.5002, 0.3327, 0.5707], ["Ga", 0.6659, 0.6662, 0.5705], ["Ga", 0.8316, 0.9984, 0.5703], ["Ga", 0.666, 0.1655, 0.5703], ["Ga", 0.8325, 0.4992, 0.5708], ["Ga", 0.9994, 0.8314, 0.5699], ["Ga", 0.0007, 0.3328, 0.5705], ["N", 0.0, 0.5, 0.5558], ["N", 0.1667, 0.8333, 0.5558], ["N", 0.0, 0.0, 0.5558], ["N", 0.1667, 0.3333, 0.5558], ["N", 0.3333, 0.6667, 0.5558], ["N", 0.3333, 0.1667, 0.5558], ["N", 0.5, 0.5, 0.5558], ["N", 0.6667, 0.8333, 0.5558], ["N", 0.5, 0.0, 0.5558], ["N", 0.6667, 0.3333, 0.5558], ["N", 0.8333, 0.6667, 0.5558], ["N", 0.8333, 0.1667, 0.5558], ["Ga", 0.0, 0.5, 0.512], ["Ga", 0.1667, 0.8333, 0.512], ["Ga", 0.0, 0.0, 0.512], ["Ga", 0.1667, 0.3333, 0.512], ["Ga", 0.3333, 0.6667, 0.512], ["Ga", 0.3333, 0.1667, 0.512], ["Ga", 0.5, 0.5, 0.512], ["Ga", 0.6667, 0.8333, 0.512], ["Ga", 0.5, 0.0, 0.512], ["Ga", 0.6667, 0.3333, 0.512], ["Ga", 0.8333, 0.6667, 0.512], ["Ga", 0.8333, 0.1667, 0.512], ["N", 0.1667, 0.6667, 0.4977], ["N", 0.3333, 1.0, 0.4977], ["N", 0.1667, 0.1667, 0.4977], ["N", 0.3333, 0.5, 0.4977], ["N", 0.5, 0.8333, 0.4977], ["N", 0.5, 0.3333, 0.4977], ["N", 0.6667, 0.6667, 0.4977], ["N", 0.8333, 1.0, 0.4977], ["N", 0.6667, 0.1667, 0.4977], ["N", 0.8333, 0.5, 0.4977], ["N", 0.0, 0.8333, 0.4977], ["N", 1.0, 0.3333, 0.4977], ["Ga", 0.1667, 0.6667, 0.4538], ["Ga", 0.3333, 1.0, 0.4538], ["Ga", 0.1667, 0.1667, 0.4538], ["Ga", 0.3333, 0.5, 0.4538], ["Ga", 0.5, 0.8333, 0.4538], ["Ga", 0.5, 0.3333, 0.4538], ["Ga", 0.6667, 0.6667, 0.4538], ["Ga", 0.8333, 1.0, 0.4538], ["Ga", 0.6667, 0.1667, 0.4538], ["Ga", 0.8333, 0.5, 0.4538], ["Ga", 0.0, 0.8333, 0.4538], ["Ga", 1.0, 0.3333, 0.4538], ["N", 0.0, 0.5, 0.4395], ["N", 0.1667, 0.8333, 0.4395], ["N", 0.0, 0.0, 0.4395], ["N", 0.1667, 0.3333, 0.4395], ["N", 0.3333, 0.6667, 0.4395], ["N", 0.3333, 0.1667, 0.4395], ["N", 0.5, 0.5, 0.4395], ["N", 0.6667, 0.8333, 0.4395], ["N", 0.5, 0.0, 0.4395], ["N", 0.6667, 0.3333, 0.4395], ["N", 0.8333, 0.6667, 0.4395], ["N", 0.8333, 0.1667, 0.4395], ["Ga", 0.0, 0.5, 0.3957], ["Ga", 0.1667, 0.8333, 0.3957], ["Ga", 0.0, 0.0, 0.3957], ["Ga", 0.1667, 0.3333, 0.3957], ["Ga", 0.3333, 0.6667, 0.3957], ["Ga", 0.3333, 0.1667, 0.3957], ["Ga", 0.5, 0.5, 0.3957], ["Ga", 0.6667, 0.8333, 0.3957], ["Ga", 0.5, 0.0, 0.3957], ["Ga", 0.6667, 0.3333, 0.3957], ["Ga", 0.8333, 0.6667, 0.3957], ["Ga", 0.8333, 0.1667, 0.3957], ["N", 0.1667, 0.6667, 0.3813], ["N", 0.3333, 1.0, 0.3813], ["N", 0.1667, 0.1667, 0.3813], ["N", 0.3333, 0.5, 0.3813], ["N", 0.5, 0.8333, 0.3813], ["N", 0.5, 0.3333, 0.3813], ["N", 0.6667, 0.6667, 0.3813], ["N", 0.8333, 1.0, 0.3813], ["N", 0.6667, 0.1667, 0.3813], ["N", 0.8333, 0.5, 0.3813], ["N", 0.0, 0.8333, 0.3813], ["N", 1.0, 0.3333, 0.3813], ["H", 0.3333, 1.0, 0.3585], ["H", 0.1667, 0.1667, 0.3585], ["H", 0.3333, 0.5, 0.3585], ["H", 0.5, 0.8333, 0.3585], ["H", 0.6667, 0.6667, 0.3585], ["H", 0.6667, 0.1667, 0.3585], ["H", 0.8333, 0.5, 0.3585], ["H", 0.0, 0.8333, 0.3585], ["H", 1.0, 0.3333, 0.3585], ["Ga", 0.0097, 0.5106, 0.9992], ["Ga", 0.1759, 0.8469, 0.9999], ["Ga", 0.0044, 0.0082, 0.9988], ["Ga", 0.1713, 0.3389, 0.998], ["Ga", 0.3394, 0.6788, 0.0004], ["Ga", 0.3407, 0.1773, 0.9999], ["Ga", 0.5061, 0.5112, 0.0008], ["Ga", 0.6744, 0.8428, 0.0012], ["Ga", 0.5103, 0.0147, 0.9978], ["Ga", 0.6767, 0.3458, 0.0001], ["Ga", 0.8415, 0.677, 0.0003], ["Ga", 0.8423, 0.1772, 0.0004], ["N", 0.1746, 0.6796, 0.0146], ["N", 0.3434, 0.0121, 0.0138], ["N", 0.1716, 0.1731, 0.0137], ["N", 0.3355, 0.5077, 0.0136], ["N", 0.5066, 0.8462, 0.014], ["N", 0.508, 0.3439, 0.0139], ["N", 0.6737, 0.6744, 0.015], ["N", 0.841, 0.0099, 0.0145], ["N", 0.6753, 0.1777, 0.014], ["N", 0.8431, 0.5108, 0.0144], ["N", 0.0079, 0.8446, 0.0138], ["N", 0.0093, 0.3435, 0.0139], ["Ga", 0.1675, 0.6683, 0.058], ["Ga", 0.3351, 0.0015, 0.0576], ["Ga", 0.167, 0.1674, 0.0576], ["Ga", 0.3327, 0.5005, 0.0577], ["Ga", 0.5007, 0.8355, 0.0578], ["Ga", 0.5012, 0.3346, 0.0579], ["Ga", 0.6677, 0.6673, 0.0583], ["Ga", 0.8348, 0.0015, 0.0581], ["Ga", 0.6674, 0.1676, 0.0578], ["Ga", 0.8349, 0.5015, 0.0579], ["Ga", 0.0012, 0.8351, 0.0578], ["Ga", 0.0018, 0.335, 0.0577], ["N", 0.0, 0.5, 0.0725], ["N", 0.1667, 0.8333, 0.0725], ["N", 0.0, 0.0, 0.0725], ["N", 0.1667, 0.3333, 0.0725], ["N", 0.3333, 0.6667, 0.0725], ["N", 0.3333, 0.1667, 0.0725], ["N", 0.5, 0.5, 0.0725], ["N", 0.6667, 0.8333, 0.0725], ["N", 0.5, 0.0, 0.0725], ["N", 0.6667, 0.3333, 0.0725], ["N", 0.8333, 0.6667, 0.0725], ["N", 0.8333, 0.1667, 0.0725], ["Ga", 0.0, 0.5, 0.1163], ["Ga", 0.1667, 0.8333, 0.1163], ["Ga", 0.0, 0.0, 0.1163], ["Ga", 0.1667, 0.3333, 0.1163], ["Ga", 0.3333, 0.6667, 0.1163], ["Ga", 0.3333, 0.1667, 0.1163], ["Ga", 0.5, 0.5, 0.1163], ["Ga", 0.6667, 0.8333, 0.1163], ["Ga", 0.5, 0.0, 0.1163], ["Ga", 0.6667, 0.3333, 0.1163], ["Ga", 0.8333, 0.6667, 0.1163], ["Ga", 0.8333, 0.1667, 0.1163], ["N", 0.1667, 0.6667, 0.1307], ["N", 0.3333, 1.0, 0.1307], ["N", 0.1667, 0.1667, 0.1307], ["N", 0.3333, 0.5, 0.1307], ["N", 0.5, 0.8333, 0.1307], ["N", 0.5, 0.3333, 0.1307], ["N", 0.6667, 0.6667, 0.1307], ["N", 0.8333, 1.0, 0.1307], ["N", 0.6667, 0.1667, 0.1307], ["N", 0.8333, 0.5, 0.1307], ["N", 0.0, 0.8333, 0.1307], ["N", 1.0, 0.3333, 0.1307], ["Ga", 0.1667, 0.6667, 0.1745], ["Ga", 0.3333, 1.0, 0.1745], ["Ga", 0.1667, 0.1667, 0.1745], ["Ga", 0.3333, 0.5, 0.1745], ["Ga", 0.5, 0.8333, 0.1745], ["Ga", 0.5, 0.3333, 0.1745], ["Ga", 0.6667, 0.6667, 0.1745], ["Ga", 0.8333, 1.0, 0.1745], ["Ga", 0.6667, 0.1667, 0.1745], ["Ga", 0.8333, 0.5, 0.1745], ["Ga", 0.0, 0.8333, 0.1745], ["Ga", 1.0, 0.3333, 0.1745], ["N", 0.0, 0.5, 0.1888], ["N", 0.1667, 0.8333, 0.1888], ["N", 0.0, 0.0, 0.1888], ["N", 0.1667, 0.3333, 0.1888], ["N", 0.3333, 0.6667, 0.1888], ["N", 0.3333, 0.1667, 0.1888], ["N", 0.5, 0.5, 0.1888], ["N", 0.6667, 0.8333, 0.1888], ["N", 0.5, 0.0, 0.1888], ["N", 0.6667, 0.3333, 0.1888], ["N", 0.8333, 0.6667, 0.1888], ["N", 0.8333, 0.1667, 0.1888], ["Ga", 0.0, 0.5, 0.2326], ["Ga", 0.1667, 0.8333, 0.2326], ["Ga", 0.0, 0.0, 0.2326], ["Ga", 0.1667, 0.3333, 0.2326], ["Ga", 0.3333, 0.6667, 0.2326], ["Ga", 0.3333, 0.1667, 0.2326], ["Ga", 0.5, 0.5, 0.2326], ["Ga", 0.6667, 0.8333, 0.2326], ["Ga", 0.5, 0.0, 0.2326], ["Ga", 0.6667, 0.3333, 0.2326], ["Ga", 0.8333, 0.6667, 0.2326], ["Ga", 0.8333, 0.1667, 0.2326], ["N", 0.1667, 0.6667, 0.247], ["N", 0.3333, 1.0, 0.247], ["N", 0.1667, 0.1667, 0.247], ["N", 0.3333, 0.5, 0.247], ["N", 0.5, 0.8333, 0.247], ["N", 0.5, 0.3333, 0.247], ["N", 0.6667, 0.6667, 0.247], ["N", 0.8333, 1.0, 0.247], ["N", 0.6667, 0.1667, 0.247], ["N", 0.8333, 0.5, 0.247], ["N", 0.0, 0.8333, 0.247], ["N", 1.0, 0.3333, 0.247], ["H", 0.3333, 1.0, 0.2698], ["H", 0.1667, 0.1667, 0.2698], ["H", 0.3333, 0.5, 0.2698], ["H", 0.5, 0.8333, 0.2698], ["H", 0.6667, 0.6667, 0.2698], ["H", 0.6667, 0.1667, 0.2698], ["H", 0.8333, 0.5, 0.2698], ["H", 0.0, 0.8333, 0.2698], ["H", 1.0, 0.3333, 0.2698], ["O", 0.996, 0.6757, 0.9119], ["O", 0.8064, 0.7266, 0.727], ["Hf", 0.974, 0.8127, 0.6953], ["O", 0.7138, 0.8471, 0.8396], ["O", 0.3416, 0.8748, 0.9094], ["Hf", 0.6332, 0.6329, 0.6992], ["O", 0.0534, 0.9821, 0.7212], ["O", 0.008, 0.1396, 0.7825], ["O", 0.1623, 0.2652, 0.8988], ["O", 0.3517, 0.7056, 0.958], ["Hf", 0.4867, 0.8184, 0.6994], ["O", 0.763, 0.4901, 0.7686], ["Hf", 0.3759, 0.396, 0.8151], ["O", 0.8976, 0.208, 0.7275], ["O", 0.3517, 0.1944, 0.9583], ["O", 0.518, 0.6858, 0.722], ["O", 0.1689, 0.3086, 0.9562], ["O", 0.312, 0.6671, 0.6706], ["Hf", 0.5261, 0.3122, 0.8736], ["O", 0.971, 0.8877, 0.782], ["O", 0.6947, 0.9518, 0.7868], ["O", 0.1519, 0.9661, 0.9068], ["O", 0.5923, 0.999, 0.7229], ["O", 0.1889, 0.3577, 0.8344], ["O", 0.8149, 0.4066, 0.9037], ["Hf", 0.8794, 0.9776, 0.8091], ["O", 0.2519, 0.0179, 0.7945], ["Hf", 0.3482, 0.3166, 0.6982], ["O", 0.4923, 0.5236, 0.9595], ["O", 0.9367, 0.999, 0.8988], ["Hf", 0.2517, 0.4749, 0.8741], ["O", 0.2639, 0.3264, 0.7776], ["Hf", 0.5702, 0.3287, 0.7541], ["O", 0.1213, 0.474, 0.7891], ["O", 0.3593, 0.1756, 0.6713], ["O", 0.8049, 0.6637, 0.67], ["O", 0.9848, 0.4761, 0.6716], ["O", 0.3475, 0.2026, 0.9006], ["Hf", 0.7331, 0.9875, 0.8748], ["O", 0.481, 0.4825, 0.6699], ["O", 0.6293, 0.7948, 0.671], ["O", 0.5293, 0.066, 0.9567], ["Hf", 0.3433, 0.8309, 0.8653], ["O", 0.1159, 0.4982, 0.73], ["Er", 0.1714, 0.0967, 0.7605], ["Hf", 0.096, 0.8437, 0.8188], ["O", 0.5609, 0.146, 0.7779], ["O", 0.7092, 0.3711, 0.9587], ["O", 0.0462, 0.541, 0.9594], ["O", 0.8152, 0.1471, 0.9051], ["Hf", 0.9893, 0.3239, 0.8245], ["O", 0.1915, 0.6181, 0.8938], ["O", 0.6097, 0.8031, 0.8988], ["Hf", 0.9563, 0.8498, 0.9244], ["Hf", 0.1726, 0.0901, 0.872], ["Hf", 0.711, 0.1148, 0.7601], ["O", 0.9899, 0.0081, 0.9563], ["O", 0.4765, 0.9624, 0.6683], ["Hf", 0.1467, 0.6437, 0.6958], ["O", 0.5674, 0.4368, 0.9122], ["O", 0.1806, 0.293, 0.6696], ["O", 0.6886, 0.2697, 0.728], ["Er", 0.0043, 0.1279, 0.6954], ["O", 0.3676, 0.5301, 0.9124], ["O", 0.0174, 0.6857, 0.7237], ["O", 0.6695, 0.8349, 0.9609], ["O", 0.5251, 0.3532, 0.7966], ["O", 0.6879, 0.5031, 0.8558], ["O", 0.0383, 0.3951, 0.8689], ["O", 0.605, 0.2478, 0.8397], ["O", 0.4235, 0.4464, 0.8633], ["Hf", 0.9888, 0.1616, 0.9295], ["O", 0.3837, 0.1849, 0.7314], ["Hf", 0.3513, 0.3522, 0.9307], ["O", 0.8785, 0.122, 0.8393], ["O", 0.5562, 0.9712, 0.8655], ["Hf", 0.7675, 0.535, 0.9272], ["Hf", 0.2124, 0.6536, 0.7635], ["O", 0.1976, 0.8693, 0.9581], ["Hf", 0.9901, 0.5446, 0.8749], ["O", 0.7819, 0.7031, 0.9033], ["Er", 0.6151, 0.6488, 0.8663], ["Hf", 0.9092, 0.6944, 0.763], ["Hf", 0.3629, 0.0511, 0.9284], ["Hf", 0.1786, 0.6985, 0.9349], ["O", 0.3848, 0.6761, 0.8514], ["O", 0.6727, 0.2858, 0.6704], ["O", 0.176, 0.2619, 0.7255], ["Hf", 0.0771, 0.3234, 0.7584], ["O", 0.5485, 0.172, 0.9041], ["O", 0.975, 0.9599, 0.6662], ["O", 0.0293, 0.971, 0.8391], ["O", 0.4097, 0.897, 0.819], ["O", 0.8793, 0.6678, 0.8117], ["O", 0.8563, 0.1926, 0.959], ["Er", 0.4989, 0.1202, 0.6984], ["Hf", 0.711, 0.2191, 0.9312], ["O", 0.3952, 0.7084, 0.7775], ["O", 0.8521, 0.1711, 0.6691], ["Hf", 0.5169, 0.7844, 0.8115], ["O", 0.116, 0.7113, 0.8479], ["O", 0.1048, 0.7373, 0.7803], ["Hf", 0.7403, 0.4575, 0.8167], ["O", 0.3502, 0.2165, 0.8413], ["O", 0.3035, 0.7721, 0.7236], ["O", 0.8706, 0.2667, 0.7839], ["O", 0.5402, 0.4437, 0.7222], ["O", 0.1223, 0.7899, 0.6701], ["Hf", 0.5144, 0.7035, 0.9369], ["O", 0.5229, 0.6022, 0.8142], ["Hf", 0.838, 0.3088, 0.6949], ["O", 0.8557, 0.6924, 0.959], ["O", 0.8956, 0.4396, 0.8341], ["O", 0.2714, 0.9733, 0.8531], ["Hf", 0.4334, 0.093, 0.8172]]}, "definitions": "The barrier for holes is the channel's valence edge less the insulator's, and that for electrons is the insulator's conduction edge less the channel's. By our own rule, the glass's valence edge passes over one filled level for every 20 anions, which in oxides usually puts it 0.2 to 0.7 eV under the highest, and with nitrogen can put it further. Its conduction edge passes over up to as many empty levels that are spread over fewer than ten atoms.", "run_times": ["r²SCAN and HSE06 on the channel's crystal in our DFT code (4 atoms): 11 s on 16 vCPUs (Intel Xeon).", "melt, quench and vibrations of the glass with PET-MAD, 6 runs (103 atoms): 1,896 to 2,025 s each on 4 vCPUs (AMD EPYC).", "r²SCAN relaxation of the glass in our DFT code, 6 runs (103 atoms): 362 to 1,810 s each on 16 vCPUs (Intel Xeon).", "levels of the glass in our DFT code, once with HSE06 and twice with dielectric-dependent PBE0, 6 runs (103 atoms): 726 to 2,652 s each on 16 vCPUs (Intel Xeon).", "melt and quench of the insulator on the channel with PET-MAD, 10 runs (283 atoms): 1,047 to 1,320 s each on 16 vCPUs (AMD EPYC, Intel Xeon).", "r²SCAN relaxation of the stack in our DFT code, 10 runs (373 atoms): 425 to 1,900 s each on 16 vCPUs (AMD EPYC, Intel Xeon)."]}